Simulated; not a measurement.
{"formula": "Pu2Ni2Sn", "space_group": "P4/mbm", "property": "electric field gradients and quadrupole couplings", "method": {"name": "r²SCAN", "program": "our DFT code", "known_error": "In our tests on 74 crystals, none a known magnet or with a U, 83 quadrupole couplings lay typically 10% from the measured ones, but small ones can be far off, and in four salts with nearly degenerate d orbitals Fe's Mössbauer splittings were mostly 1.6 to 3 times too large."}, "notes": ["The gradients are for atoms at rest. Vzz is the tensor's principal value of largest size. A coupling is the size of eQVzz/h, for the isotope's tabulated quadrupole moment Q (Stone, IAEA, INDC(NDS)-0833, 2021).", "Spin–orbit coupling is left out, which can move the gradients at and beside Pu and Sn. In our tests it moved some heavy elements' by next to nothing, and Bi's in Bi₂Se₃ by over half.", "The gradient at Ni is less sure than the known error says. In our repeats of gradients over 0.3 × 10²¹ V/m² that passed our other checks, our DFT code's and VASP's sizes differed by over a quarter at 17 of 48 sites of Ni and 12 of 44 of Ir, against 4% of all others.", "The remaining notes are on the crystal's structure and ground state.", "A partly filled 5f shell has several states in r²SCAN, and a calculation can end in one that is up to 0.1 eV per atom above the lowest, with another gap and another ranking of the magnetic orders. In our tests, r²SCAN's volumes for metals with moments on plutonium ran from 6% too small to 10% too large.", "The ground state's moments on plutonium are the spins alone, without the orbital moments that spin–orbit coupling brings. The real moments on plutonium, and their order, may be quite different, and in many such metals they vanish.", "DFT can miss strong correlation in the 5f bands of plutonium, so the real states at the Fermi level may be quite different.", "r²SCAN can give a metal moments that are too large, or that the real one lacks, and can choose the wrong order."], "caution": "Some of these results are doubtful; see the notes after them.", "structure": {"cell": {"a": 7.341, "c": 3.679}, "sites": [["Pu", "4g", 0.1785, 0.6785, 0], ["Ni", "4h", 0.3787, 0.8787, 0.5], ["Sn", "2b", 0, 0, 0.5]], "relaxed_in": "r²SCAN", "starting_structure": "a calculated one from the Materials Project"}, "values": {"sites": {"Pu": {"Vzz_1e21_V_per_m2": null}, "Ni": {"Vzz_1e21_V_per_m2": 5.54, "asymmetry": 0.13, "Vzz_axis": "along c", "isotope": "61Ni", "quadrupole_coupling_size_MHz": 21.7, "highest_NQR_line_MHz": 10.9}, "Sn": {"Vzz_1e21_V_per_m2": 6.33, "asymmetry": 0.0}}}, "ground_state": {"method": "r²SCAN", "program": "our DFT code", "energy_above_hull_meV_per_atom": 33, "magnetic_order": "antiferromagnetic"}, "notes_on_the_results": {"notes": ["In 10²¹ V/m², Vzz comes out as +8.71 (asymmetry 0.46) at Pu. That isn't given as a value, since the f shell may be partly filled, and this calculation can't be relied on for which of its orbitals are filled.", "By Löwdin's projections, Ni's d orbitals hold 8.82 electrons, and dxy + dx²−y² − (dxz + dyz)/2 − dz² is +0.01, with z along the axis of Vzz. These counts move charge from anions to cations, so they compare only between sites with like neighbours, and to about 0.03 electron. A positive imbalance makes Vzz more positive, but uneven p orbitals, which aren't counted, often outweigh it.", "At Sn, a coarser mesh of k-points may change the gradient by up to a quarter, or by 0.04 × 10²¹ V/m² where it is small.", "The gradients are those of the magnetic state, whose order, uneven filling of the orbitals or slight distortion can give a site a gradient or an asymmetry that the structure's symmetry forbids. Where it makes a site's atoms differ, the largest is given. Vzz runs from +5.62 to +6.33 at Sn. An NQR line leaves out the hyperfine field of that order, which would split it.", "The remaining notes are on the crystal's structure and ground state.", "Learned potentials relaxed some other structures of this formula and put them higher, and DFT didn't calculate them, so one may still be lower.", "In its magnetic order, a distortion shifts atoms by up to 0.03 Å, which is averaged out in the structure that is given."]}, "run_times": {"this_property": ["Our DFT code, r²SCAN single point with electric field gradients, 2 runs (20 atoms, spin-polarised): 1.7 min (256 k-points) and 2.1 min (500 k-points) on 16 vCPUs (AMD EPYC).", "Our DFT code, r²SCAN single point (20 atoms, 256 k-points, spin-polarised): 1.9 min on 16 vCPUs (AMD EPYC).", "Together these used 90 vCPU-minutes."]}}